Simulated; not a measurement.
{"material": "K₀.₅Ag₀.₅TaO₃/SrSnO₃ on SrSnO₃(001)", "family": "junctions of perovskite oxides", "design": {"substrate": "SrSnO3", "face": "001", "first": "K0.5Ag0.5TaO3", "second": "SrSnO3"}, "junction": "K₀.₅Ag₀.₅TaO₃/SrSnO₃ on SrSnO₃(001)", "structure": "perovskite", "substrate": "SrSnO₃", "face": "(001)", "method": {"program": "dft", "version": "0.2.0 for most permittivities and relaxations of superlattices", "settings": "PAW at 520 eV. Each layer is relaxed in r²SCAN as a strained bulk crystal. Its band edges are those of a dielectric-dependent hybrid, which is PBE0 with its share of exact exchange set once to the inverse of the layer's electronic permittivity in r²SCAN. r²SCAN adds the shifts from a finer k-mesh and from spin–orbit coupling. The potentials at the atoms of an r²SCAN superlattice line up the two layers, whose middles are held while the interfaces relax, and the barriers are the mean of its two interfaces'."}, "check_against_measurements": {"summary": "The barrier for holes was compared with five measured junctions (Schafranek et al., 2011; Treske et al., 2015; Baniecki et al., 2017; Kim et al., 2019; Hoffmann et al., 2026), which are too few for a verdict. Two of the five are photoemission values that their authors think 0.3 and 0.4 eV too small, and two more junctions were left out since laboratories disagree. Its mean error was 0.58 eV in a value, more than the measured values' mean size of 0.34 eV, and 0.43 eV in a change between two junctions, which beats predicting no change (0.73 eV) only through one of the five. Two barriers calculated as 1.1 eV were measured as 0.16 and 0.30 eV, and one calculated as −0.54 eV as 0.15 eV. HSE06, which hadn't been chosen beforehand, did better on the same five, with 0.37 eV in a value and 0.16 eV in a change. The barrier for electrons did worse than predicting no change, with a mean error of 1.2 eV on six junctions, whose values were derived from valence offsets and gaps, or from tunnelling fits that their authors call underestimates (Kim et al., 2017 and 2019; Cho et al., 2021). Alloys and the gaps are unchecked.", "properties": {"barrier for holes": {"bar": "missed, with too few cases, an error in a change of 0.43 eV, against a bar of 0.35 and 0.73 for predicting no change, and an error in a value of 0.58 eV, against a bar of 0.17", "least_change_taken_as_resolved": "0.75 eV"}}, "failed": {"barrier for electrons": "an error in a change of 0.83 eV, against a bar of 0.13 and 0.27 for predicting no change"}}, "warnings": "An alloy is one small ordered cell, the interfaces are undoped, and the atoms don't vibrate. Whether a layer could be grown, or would relax its strain, separate or take another structure, is untested. Each bulk layer keeps a centre of inversion, so a ferroelectric is calculated unpolarised. The superlattice's free planes can polarise. In five junctions with a titanate, barring their moves in the plane changed the r²SCAN line-up by up to 0.05 eV. Relaxed in the DFT code's r²SCAN, eleven alloys' lattice constants lay from 0.1% below to 0.8% above the interpolated ones, so an alloy's strains can be out by that much. Two B cations in equal amounts are in rock-salt order, whose gap may be far from a random alloy's. The layers share an AO plane at one interface and a BO₂ plane at the other, and the barriers are the mean of the two. Those planes leave no charge even where the cations' valences differ, so any electron gas is left out.", "definitions": "The barrier for electrons is the second layer's conduction edge less the first's, and that for holes is the first's valence edge less the second's. Of the four methods, the last is the result, and the only one that the check against measurements speaks of. The substrate only sets the lattice in the plane. Strain is positive under tension, against a lattice that in an alloy is interpolated linearly between calculated ones.", "barriers_from_the_first_layer_into_the_second_eV": {"r²SCAN": {"electrons": -0.139, "holes": 0.223}, "HSE06": {"electrons": -0.312, "holes": 0.34}, "dielectric-dependent hybrid": {"electrons": -0.163, "holes": 0.734}, "that hybrid with spin–orbit coupling": {"electrons": -0.015, "holes": 0.743}}, "calculated_alignment": "between straddling and staggered, as one barrier is under 0.1 eV", "layers": [{"material": "K₀.₅Ag₀.₅TaO₃", "is_an_ordered_model_of_an_alloy": true, "strains_along_the_cell_vectors_in_the_plane_percent": [2.23, 2.23], "principal_strains_in_the_plane_percent": [2.23, 2.23], "strain_along_the_growth_percent": -0.33, "mean_bonds_A": {"Ta–O": 2.006}, "mean_B_O_B_angles_degrees": {"in the plane": 179.9, "across the plane": 179.9}, "electronic_permittivity_r2scan": 5.37, "share_of_exact_exchange": 0.186, "orbitals_of_the_edges_r2scan": {"valence": {"O 2p": 0.852, "Ag 4d": 0.146}, "conduction": {"Ta 5d": 0.979, "Ag 4d": 0.02}}, "gap_eV": {"r²SCAN": 2.547, "HSE06": 3.514, "dielectric-dependent hybrid": 3.706, "that hybrid with spin–orbit coupling": 3.552}, "structure_before_relaxing_A": {"symbols": ["O", "O", "O", "O", "O", "O", "O", "O", "O", "O", "O", "O", "Ta", "Ta", "Ta", "Ta", "K", "Ag", "K", "Ag"], "cell": [[5.723, 0.0, 0.0], [0.0, 5.723, 0.0], [0.0, 0.0, 7.81279]], "positions": [[1.287675, 1.573825, -0.195314], [4.149175, 1.287675, 0.195314], [1.573825, 4.435325, -0.195314], [4.435325, 4.149175, 0.195314], [0.286158, 0.0, 1.953197], [2.575342, 2.8615, 1.953197], [1.287675, 1.573825, 4.101709], [4.149175, 1.287675, 3.711081], [1.573825, 4.435325, 4.101709], [4.435325, 4.149175, 3.711081], [-0.286158, 0.0, 5.859592], [3.147658, 2.8615, 5.859592], [0.0, 0.0, 0.0], [2.8615, 2.8615, 0.0], [0.0, 0.0, 3.906395], [2.8615, 2.8615, 3.906395], [2.8615, 0.0, 1.953197], [0.0, 2.8615, 1.953197], [2.8615, 0.0, 5.859592], [0.0, 2.8615, 5.859592]]}, "structure_after_relaxing_A": {"symbols": ["O", "O", "O", "O", "O", "O", "O", "O", "O", "O", "O", "O", "Ta", "Ta", "Ta", "Ta", "K", "Ag", "K", "Ag"], "cell": [[5.723, 0.0, 0.0], [0.0, 5.723, 0.0], [0.0, 0.0, 7.890548]], "positions": [[1.430131, 1.431364, 7.888526], [4.293021, 1.431522, 0.001216], [1.429979, 4.291478, 7.889333], [4.292869, 4.291636, 0.002023], [0.002072, 0.000617, 1.972637], [2.858736, 2.86101, 1.972637], [1.430131, 1.431364, 3.947297], [4.293021, 1.431522, 3.944059], [1.429979, 4.291478, 3.94649], [4.292869, 4.291636, 3.943252], [5.720928, -0.000617, 5.917911], [2.864264, 2.86199, 5.917911], [0.0, 0.0, 0.0], [2.8615, 2.8615, 0.0], [0.0, 0.0, 3.945274], [2.8615, 2.8615, 3.945274], [2.861331, -2e-05, 1.972637], [-0.000567, 2.861596, 1.972637], [2.861669, 2e-05, 5.917911], [0.000567, 2.861404, 5.917911]]}}, {"material": "SrSnO₃", "is_an_ordered_model_of_an_alloy": false, "strains_along_the_cell_vectors_in_the_plane_percent": [0.0, 0.0], "principal_strains_in_the_plane_percent": [0.0, 0.0], "strain_along_the_growth_percent": -0.06, "mean_bonds_A": {"Sn–O": 2.06}, "mean_B_O_B_angles_degrees": {"in the plane": 158.3, "across the plane": 158.1}, "electronic_permittivity_r2scan": 3.98, "share_of_exact_exchange": 0.251, "orbitals_of_the_edges_r2scan": {"valence": {"O 2p": 0.992, "Sr 4p": 0.006}, "conduction": {"O 2s": 0.236, "O 2p": 0.208, "Sn 5s": 0.456, "Sr 4s": 0.007, "Sr 5s": 0.092}}, "gap_eV": {"r²SCAN": 2.631, "HSE06": 3.542, "dielectric-dependent hybrid": 4.276, "that hybrid with spin–orbit coupling": 4.281}, "structure_before_relaxing_A": {"symbols": ["O", "O", "O", "O", "O", "O", "O", "O", "O", "O", "O", "O", "Sn", "Sn", "Sn", "Sn", "Sr", "Sr", "Sr", "Sr"], "cell": [[5.723, 0.0, 0.0], [0.0, 5.723, 0.0], [0.0, 0.0, 8.094]], "positions": [[1.287675, 1.573825, -0.202339], [4.149175, 1.287675, 0.202339], [1.573825, 4.435325, -0.202339], [4.435325, 4.149175, 0.202339], [0.286166, 0.0, 2.0235], [2.575334, 2.8615, 2.0235], [1.287675, 1.573825, 4.249339], [4.149175, 1.287675, 3.844661], [1.573825, 4.435325, 4.249339], [4.435325, 4.149175, 3.844661], [-0.286166, 0.0, 6.0705], [3.147666, 2.8615, 6.0705], [0.0, 0.0, 0.0], [2.8615, 2.8615, 0.0], [0.0, 0.0, 4.047], [2.8615, 2.8615, 4.047], [2.8615, 0.0, 2.0235], [0.0, 2.8615, 2.0235], [2.8615, 0.0, 6.0705], [0.0, 2.8615, 6.0705]]}, "structure_after_relaxing_A": {"symbols": ["O", "O", "O", "O", "O", "O", "O", "O", "O", "O", "O", "O", "Sn", "Sn", "Sn", "Sn", "Sr", "Sr", "Sr", "Sr"], "cell": [[5.723, 0.0, 0.0], [0.0, 5.723, 0.0], [0.0, 0.0, 8.089537]], "positions": [[1.243903, 1.615774, 7.803698], [4.105403, 1.245726, 0.285839], [1.617597, 4.477274, 7.803698], [4.479097, 4.107226, 0.285839], [0.38416, 0.076092, 2.022384], [2.47734, 2.937592, 2.022384], [1.243903, 1.615774, 4.330608], [4.105403, 1.245726, 3.758929], [1.617597, 4.477274, 4.330608], [4.479097, 4.107226, 3.758929], [5.33884, -0.076092, 6.067153], [3.24566, 2.785408, 6.067153], [0.0, 0.0, -0.0], [2.8615, 2.8615, -0.0], [-0.0, 0.0, 4.044769], [2.8615, 2.8615, 4.044769], [2.892675, -0.151391, 2.022384], [-0.031175, 2.710109, 2.022384], [2.830325, 0.151391, 6.067153], [0.031175, 3.012891, 6.067153]]}}], "superlattice": {"thicknesses_A": {"K₀.₅Ag₀.₅TaO₃": 21.7, "SrSnO₃": 26.3}, "atoms_held": [1, 3, 6, 8, 11, 14, 17, 20, 23, 26, 29, 31, 34, 36, 39, 42, 45, 48, 51, 53, 56, 59, 63, 66, 70, 73, 76, 79, 82, 85, 89, 92, 95, 98, 102, 105, 108, 111, 115, 118], "structure_before_relaxing_A": {"symbols": ["O", "O", "O", "O", "O", "O", "O", "O", "O", "O", "O", "O", "O", "O", "O", "O", "O", "O", "O", "O", "O", "O", "O", "O", "O", "O", "O", "O", "O", "O", "O", "O", "O", "Ta", "Ta", "Ta", "Ta", "Ta", "Ta", "Ta", "Ta", "Ta", "Ta", "Ta", "K", "K", "K", "Ag", "Ag", "Ag", "K", "K", "Ag", "Ag", "Ag", "O", "O", "O", "O", "O", "O", "O", "O", "O", "O", "O", "O", "O", "O", "O", "O", "O", "O", "O", "O", "O", "O", "O", "O", "O", "O", "O", "O", "O", "O", "O", "O", "O", "O", "O", "O", "O", "O", "O", "Sn", "Sn", "Sn", "Sn", "Sn", "Sn", "Sn", "Sn", "Sn", "Sn", "Sn", "Sn", "Sn", "Sr", "Sr", "Sr", "Sr", "Sr", "Sr", "Sr", "Sr", "Sr", "Sr", "Sr", "Sr", "Sr"], "cell": [[5.723, 0.0, 0.0], [0.0, 5.723, 0.0], [0.0, 0.0, 47.990002]], "positions": [[1.430131, 1.431364, 47.98798], [1.430131, 1.431364, 7.888526], [1.430131, 1.431364, 15.779074], [4.293021, 1.431522, 7.891764], [4.293021, 1.431522, 15.782312], [1.429979, 4.291478, 47.988787], [1.429979, 4.291478, 7.889333], [1.429979, 4.291478, 15.779881], [4.292869, 4.291636, 7.892571], [4.292869, 4.291636, 15.783119], [0.002072, 0.000617, 1.972637], [0.002072, 0.000617, 9.863185], [0.002072, 0.000617, 17.753733], [2.858736, 2.86101, 1.972637], [2.858736, 2.86101, 9.863185], [2.858736, 2.86101, 17.753733], [1.430131, 1.431364, 3.947297], [1.430131, 1.431364, 11.837845], [1.430131, 1.431364, 19.728393], [4.293021, 1.431522, 3.944059], [4.293021, 1.431522, 11.834607], [4.293021, 1.431522, 19.725155], [1.429979, 4.291478, 3.94649], [1.429979, 4.291478, 11.837038], [1.429979, 4.291478, 19.727586], [4.292869, 4.291636, 3.943252], [4.292869, 4.291636, 11.8338], [4.292869, 4.291636, 19.724348], [5.720928, 5.722383, 5.917911], [5.720928, 5.722383, 13.808459], [2.864264, 2.86199, 5.917911], [2.864264, 2.86199, 13.808459], [2.864264, 2.86199, 21.699007], [0.0, 0.0, -0.0], [0.0, 0.0, 7.890548], [0.0, 0.0, 15.781096], [2.8615, 2.8615, 7.890548], [2.8615, 2.8615, 15.781096], [0.0, 0.0, 3.945274], [0.0, 0.0, 11.835822], [0.0, 0.0, 19.72637], [2.8615, 2.8615, 3.945274], [2.8615, 2.8615, 11.835822], [2.8615, 2.8615, 19.72637], [2.861331, 5.72298, 1.972637], [2.861331, 5.72298, 9.863185], [2.861331, 5.72298, 17.753733], [5.722433, 2.861596, 1.972637], [5.722433, 2.861596, 9.863185], [5.722433, 2.861596, 17.753733], [2.861669, 2e-05, 5.917911], [2.861669, 2e-05, 13.808459], [0.000567, 2.861404, 5.917911], [0.000567, 2.861404, 13.808459], [0.000567, 2.861404, 21.699007], [1.243903, 1.615774, 23.435552], [1.243903, 1.615774, 31.525089], [1.243903, 1.615774, 39.614626], [4.105403, 1.245726, 24.00723], [4.105403, 1.245726, 32.096767], [4.105403, 1.245726, 40.186304], [4.105403, 1.245726, 0.285839], [1.617597, 4.477274, 23.435552], [1.617597, 4.477274, 31.525089], [1.617597, 4.477274, 39.614626], [4.479097, 4.107226, 24.00723], [4.479097, 4.107226, 32.096767], [4.479097, 4.107226, 40.186304], [4.479097, 4.107226, 0.285839], [0.38416, 0.076092, 25.743775], [0.38416, 0.076092, 33.833312], [0.38416, 0.076092, 41.922849], [2.47734, 2.937592, 25.743775], [2.47734, 2.937592, 33.833312], [2.47734, 2.937592, 41.922849], [1.243903, 1.615774, 28.051999], [1.243903, 1.615774, 36.141536], [1.243903, 1.615774, 44.231073], [4.105403, 1.245726, 27.48032], [4.105403, 1.245726, 35.569857], [4.105403, 1.245726, 43.659394], [1.617597, 4.477274, 28.051999], [1.617597, 4.477274, 36.141536], [1.617597, 4.477274, 44.231073], [4.479097, 4.107226, 27.48032], [4.479097, 4.107226, 35.569857], [4.479097, 4.107226, 43.659394], [5.33884, 5.646908, 21.699007], [5.33884, 5.646908, 29.788544], [5.33884, 5.646908, 37.878081], [5.33884, 5.646908, 45.967618], [3.24566, 2.785408, 29.788544], [3.24566, 2.785408, 37.878081], [3.24566, 2.785408, 45.967618], [0.0, -0.0, 23.721391], [0.0, -0.0, 31.810928], [0.0, -0.0, 39.900465], [2.8615, 2.8615, 23.721391], [2.8615, 2.8615, 31.810928], [2.8615, 2.8615, 39.900465], [2.8615, 2.8615, -0.0], [0.0, -0.0, 27.76616], [0.0, -0.0, 35.855697], [0.0, -0.0, 43.945234], [2.8615, 2.8615, 27.76616], [2.8615, 2.8615, 35.855697], [2.8615, 2.8615, 43.945234], [2.892675, 5.571609, 25.743775], [2.892675, 5.571609, 33.833312], [2.892675, 5.571609, 41.922849], [5.691825, 2.710109, 25.743775], [5.691825, 2.710109, 33.833312], [5.691825, 2.710109, 41.922849], [2.830325, 0.151391, 21.699007], [2.830325, 0.151391, 29.788544], [2.830325, 0.151391, 37.878081], [2.830325, 0.151391, 45.967618], [0.031175, 3.012891, 29.788544], [0.031175, 3.012891, 37.878081], [0.031175, 3.012891, 45.967618]]}, "structure_after_relaxing_A": {"symbols": ["O", "O", "O", "O", "O", "O", "O", "O", "O", "O", "O", "O", "O", "O", "O", "O", "O", "O", "O", "O", "O", "O", "O", "O", "O", "O", "O", "O", "O", "O", "O", "O", "O", "Ta", "Ta", "Ta", "Ta", "Ta", "Ta", "Ta", "Ta", "Ta", "Ta", "Ta", "K", "K", "K", "Ag", "Ag", "Ag", "K", "K", "Ag", "Ag", "Ag", "O", "O", "O", "O", "O", "O", "O", "O", "O", "O", "O", "O", "O", "O", "O", "O", "O", "O", "O", "O", "O", "O", "O", "O", "O", "O", "O", "O", "O", "O", "O", "O", "O", "O", "O", "O", "O", "O", "O", "Sn", "Sn", "Sn", "Sn", "Sn", "Sn", "Sn", "Sn", "Sn", "Sn", "Sn", "Sn", "Sn", "Sr", "Sr", "Sr", "Sr", "Sr", "Sr", "Sr", "Sr", "Sr", "Sr", "Sr", "Sr", "Sr"], "cell": [[5.723, 0.0, 0.0], [0.0, 5.723, 0.0], [0.0, 0.0, 47.990002]], "positions": [[1.441044, 1.384097, 47.746159], [1.430131, 1.431364, 7.888526], [1.416484, 1.425456, 15.733171], [4.293021, 1.431522, 7.891764], [4.282032, 1.441093, 15.810336], [1.410829, 4.338953, 47.717598], [1.429979, 4.291478, 7.889333], [1.415778, 4.301278, 15.752287], [4.292869, 4.291636, 7.892571], [4.274985, 4.286052, 15.827125], [0.126433, -0.046456, 1.970088], [0.002072, 0.000617, 9.863185], [0.08936, 0.010874, 17.758851], [2.664133, 2.869532, 2.0067], [2.858736, 2.86101, 9.863185], [2.707886, 2.826137, 17.747435], [1.420483, 1.422698, 4.008477], [1.430131, 1.431364, 11.837845], [1.43582, 1.412632, 19.886943], [4.304793, 1.427585, 3.887863], [4.293021, 1.431522, 11.834607], [4.256364, 1.355487, 19.661718], [1.432733, 4.300283, 4.031789], [1.429979, 4.291478, 11.837038], [1.546053, 4.352921, 19.842372], [4.280973, 4.28577, 3.89282], [4.292869, 4.291636, 11.8338], [4.349295, 4.235704, 19.542002], [5.683003, 5.705231, 5.919867], [5.720928, 5.722383, 13.808459], [2.899933, 2.852781, 5.921405], [2.864264, 2.86199, 13.808459], [3.149992, 2.881717, 21.651975], [-0.006521, 0.026348, 0.013685], [0.0, 0.0, 7.890548], [0.121068, 0.013598, 15.779238], [2.8615, 2.8615, 7.890548], [2.978157, 2.867156, 15.783417], [0.011923, 0.138073, 3.955948], [0.0, 0.0, 11.835822], [0.005754, 0.118396, 19.734241], [2.847749, 2.993472, 3.936652], [2.8615, 2.8615, 11.835822], [2.910297, 2.986389, 19.724203], [2.867322, 5.776576, 1.971809], [2.861331, 5.72298, 9.863185], [2.891354, 5.75507, 17.730202], [5.709514, 2.956157, 2.02893], [5.722433, 2.861596, 9.863185], [5.811699, 2.942183, 17.728826], [2.869157, 0.03797, 5.926157], [2.861669, 2e-05, 13.808459], [-0.005001, 2.935485, 5.944263], [0.000567, 2.861404, 13.808459], [-0.004459, 2.958703, 21.819552], [1.220525, 1.648459, 23.373027], [1.243903, 1.615774, 31.525089], [1.240378, 1.617412, 39.626041], [4.066858, 1.21879, 23.896702], [4.105403, 1.245726, 32.096767], [4.101793, 1.239643, 40.190529], [4.390503, 1.467612, 0.085223], [1.699975, 4.569391, 23.547914], [1.617597, 4.477274, 31.525089], [1.621497, 4.478663, 39.620959], [4.454331, 4.140965, 24.038109], [4.479097, 4.107226, 32.096767], [4.483191, 4.100405, 40.189275], [4.315584, 4.359025, 0.032118], [0.361332, 0.131556, 25.731526], [0.38416, 0.076092, 33.833312], [0.368413, 0.060759, 41.924856], [2.487203, 2.876832, 25.733752], [2.47734, 2.937592, 33.833312], [2.4955, 2.936408, 41.927603], [1.247921, 1.616147, 28.062992], [1.243903, 1.615774, 36.141536], [1.214173, 1.633839, 44.199431], [4.106254, 1.24873, 27.495098], [4.105403, 1.245726, 35.569857], [4.084754, 1.210917, 43.705846], [1.620397, 4.48241, 28.018843], [1.617597, 4.477274, 36.141536], [1.64055, 4.492975, 44.217997], [4.481946, 4.109094, 27.464829], [4.479097, 4.107226, 35.569857], [4.499124, 4.078912, 43.730508], [5.471269, 5.575149, 21.646676], [5.343125, 5.639292, 29.785906], [5.33884, 5.646908, 37.878081], [5.452436, 5.725658, 45.993032], [3.242719, 2.798811, 29.786865], [3.24566, 2.785408, 37.878081], [3.174134, 2.795545, 45.970212], [0.0106, -0.008007, 23.704519], [0.0, 0.0, 31.810928], [-0.002156, -0.002836, 39.90005], [2.851474, 2.879519, 23.707496], [2.8615, 2.8615, 31.810928], [2.863711, 2.859454, 39.900606], [2.866602, 2.887105, 0.005566], [-0.000722, 0.007481, 27.758586], [0.0, 0.0, 35.855697], [0.011402, -0.012676, 43.948051], [2.863466, 2.861575, 27.759542], [2.8615, 2.8615, 35.855697], [2.850389, 2.846168, 43.95133], [2.894317, 5.58394, 25.734421], [2.892675, 5.571609, 33.833312], [2.888752, 5.566584, 41.930393], [5.692798, 2.719322, 25.713695], [5.691825, 2.710109, 33.833312], [5.693427, 2.706612, 41.937481], [2.863864, 0.140564, 21.752854], [2.829128, 0.150671, 29.778805], [2.830325, 0.151391, 37.878081], [2.873105, 0.068037, 45.991801], [0.03009, 3.014275, 29.781796], [0.031175, 3.012891, 37.878081], [-0.000914, 2.920368, 46.021952]]}}, "run_times": ["r²SCAN relaxation of a strained layer in the DFT code, 4 runs (20 atoms): 18 to 32 s each on 16 vCPUs (AMD EPYC, Intel Xeon).", "r²SCAN bands and permittivity of a strained layer in the DFT code, 2 runs (20 atoms): 63 to 106 s each on 16 vCPUs (AMD EPYC, Intel Xeon).", "r²SCAN, HSE06, dielectric-dependent hybrid and spin–orbit levels of a strained layer in the DFT code, 2 runs (20 atoms): 108 to 184 s each on 16 vCPUs (AMD EPYC, Intel Xeon).", "r²SCAN relaxation of the superlattice (120 atoms): 392 s on 16 vCPUs (Intel Xeon)."]}